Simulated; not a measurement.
{"fragment": "CH3CHOH", "formula": "C2H5O", "covered_by": "cod*, 2 in the cell, or 1.3 a nm²", "abbreviations": {"cod": "1,5-cyclooctadiene, C8H12"}, "face": "Ru(0001)", "about": "Part of a network of reactions for the thermal atomic layer deposition of Ru on itself. The slab was cut from the crystal at rev-vdW-DF2's lattice (a = 2.711, c = 4.276 Å), and is 6.4 Å thick, with its lowest 50% of atoms held. In rev-vdW-DF2's tests of this slab with Cl, CO and an adatom, a finer k-mesh than the energies' moved an energy of adsorption by up to 0.01 eV (0.5%), a wider cell (where the site was the same) by 0.01 eV (0.6%), and more held layers by 0.07 eV (3.3%), where the percentages are of those energies' mean size.", "method": "Plane-wave PAW DFT in our DFT code. rev-vdW-DF2 made the structures and vibrations, from starts that learned potentials proposed, and r²SCAN+rVV10, optB88-vdW and RPBE are single points on those structures. optB88-vdW is close kin to rev-vdW-DF2, so their agreement shows little. RPBE has no dispersion, so it binds large fragments too weakly, to the slab and to each other. A star marks what is adsorbed. Energies are electronic, with no zero-point energy unless they say so. PET-MAD ran with D3 dispersion. The slab is Ru100, with its lowest 50 atoms held, in a cell of 1.59 nm² by 25 Å, with a dipole correction. Its k-mesh is 2×2 shifted for structures and 3×3 shifted for energies, which are extrapolated from a Gaussian smearing of 0.2 eV. Each energy had a search for lower electronic states. rev-vdW-DF2's also tested for a magnet, and the other methods have spin only where it found one. In a bond or a structure the slab's atoms are marked (s) and the layer's (l), and z is from the slab's highest atom under the layer alone. Atoms count as bonded within 1.22 times the sum of their covalent radii plus 0.1 Å, and hollows of different stacking aren't told apart. Wavenumbers are with the slab held still, so by the reduced mass the stretch of a bond to one of its atoms is too low, by up to about half where that atom is much the lighter. The layer is held still too, so the stretch of a heavy atom's bond to one of its light atoms can be several times too low. The layer's copies are spectators, and whatever the equation names is added to them. Every structure has that same count, which stay whole on the slab but are arranged anew, and its energy is taken against the layer alone, as its own search arranged it, which needn't be the lowest way. What is added can squeeze the spectators into the rest of a small cell, which can cost more than on a wide face at this coverage. Only a metal atom that is added, bare or in a complex, may bond to spectators, and not if one of its ligands is their like. Any other bond to one counts as another species, and so as another step. Whether such a layer would form, or last at a process's temperature, isn't tested here.", "the_layer_alone_in_rev-vdW-DF2": {"copies_by_their_bonds": {"C to 2 Ru (×4); H to 1 Ru (×4)": 1, "C to 1 Ru (×4); H to 1 Ru (×2)": 1}}, "known_errors": ["Against 9 binding energies of H, O and small molecules on Ru, Rh and Ir, derived from measurements, the mean absolute error was 0.33 eV (29% of the mean size) in rev-vdW-DF2, 0.49 (43%) in r²SCAN+rVV10, 0.33 (29%) in optB88-vdW and 0.29 (25%) in RPBE. In rev-vdW-DF2, all of them were too strong. RPBE's error is mostly that of NH₃ and two alkanes, which it binds too weakly or not at all. In rev-vdW-DF2, 7 differences between them of over 0.2 eV (0.61 on average) were 25% off, and 100% had the right sign. So rev-vdW-DF2 missed our pass mark (0.2 eV and 25%, with differences under 50% off and 85% right in sign). Trends between faces are barely tested. No measured case had a halogen, a precursor or a large ligand, or was on Mo or a compound.", "That check is of clean faces. Among spectators only two values were checked, water's binding among O on Ru and CO's barrier to burning among O on Rh (with 0.44 of a layer, against the measured 0.5), and the mean absolute error was 0.18 eV (20% of the mean size) in rev-vdW-DF2, 0.33 (37%) in r²SCAN+rVV10, 0.18 (21%) in optB88-vdW and 0.27 (30%) in RPBE. These are too few for a pass.", "A lower arrangement may exist. A fragment that is no step's reactant has seldom had such a start.", "Of 161 random states and tops on covered faces, a search twice as long from another seed found one lower by over 0.1 eV for 29 (18%), by 1.12 eV at most, and only a higher one for 25. It found one for 1 of the 2 that had none.", "In 14 random cases with no spin in the narrower cells, VASP's r²SCAN+rVV10 gave the saddles' heights over their two ends within 0.008 eV of this program's on average (1.0% of their mean size), and 0.04 eV at worst."], "search": "The learned potential PET-MAD relaxed 73 starts, and then 32 changes to the lowest. Some were set aside, as a spectator broke up (6 starts); it broke up (2 starts). Another learned potential relaxed the lowest again. DFT relaxed 4 of the proposed structures.", "reaction": "2 CH4(g) + H2O(g) → CH3CHOH* + 2.5 H2(g)", "its_energy_eV": {"covered": {"rev-vdW-DF2": 1.44, "r²SCAN+rVV10": 1.5, "optB88-vdW": 1.37, "RPBE": 2.72, "range": "1.35 eV, 77% of their mean size (0.13 eV without RPBE)", "signs": "agree"}, "clean": {"rev-vdW-DF2": 1.23, "r²SCAN+rVV10": 1.24, "optB88-vdW": 1.26, "RPBE": 2.47}}, "rise_from_the_clean_face_eV": {"rev-vdW-DF2": 0.21, "r²SCAN+rVV10": 0.26, "optB88-vdW": 0.12, "RPBE": 0.25, "range": "0.14 eV, 67% of their mean size (0.14 eV without RPBE)", "signs": "agree"}, "in_rev-vdW-DF2": {"bonded": "C to 1 Ru; O to 1 Ru", "bonded_on_the_clean_face": "C to 2 Ru; H to 1 Ru; O to 1 Ru", "bonds_to_the_slab_Å": {"C5–Ru(s)": [2.16], "O7–Ru(s)": [2.23]}, "own_bonds_Å": {"C1–H2": 1.11, "C1–H3": 1.1, "C1–H4": 1.1, "C1–C5": 1.52, "C5–H6": 1.1, "C5–O7": 1.49, "O7–H8": 0.98}, "bader_charge_e": -0.29, "bader_charges_e": {"C1": 0.01, "H2": -0.01, "H3": -0.01, "H4": -0.0, "C5": 0.2, "H6": -0.01, "O7": -1.02, "H8": 0.54}, "work_function_eV": {"the_layer_alone": 3.68, "with_it": 3.53}, "wavenumbers_cm-1": "65 106 143 220 245 300 401 472 553 735 901 980 1009 1105 1198 1305 1337 1413 1421 2879 2891 2941 2991 3461", "to_the_nearest_spectators_Å": ["H4–H(l) 2.23", "H3–H(l) 2.56"], "structure_Å": "C1 0.00 0.00 2.65; H2 -0.35 0.29 3.66; H3 0.81 0.69 2.35; H4 0.44 -1.01 2.71; C5 -1.14 0.02 1.65; H6 -1.96 -0.64 2.01; O7 -1.79 1.36 1.70; H8 -1.08 2.03 1.84; Ru(s) -0.76 -0.51 -0.40; Ru(s) -2.11 1.78 -0.47; H(l) 0.31 -2.81 1.41; H(l) 3.16 -0.22 1.89"}, "notes": ["Some of the clean face's values are from a cell of another width."], "run_times": ["a search for a fragment's layers with the learned potential PET-MAD (260 atoms): 7,534 s on 16 vCPUs (AMD EPYC).", "anneals by molecular dynamics, and relaxations with a learned potential, and not DFT (140 atoms): 61 s on one shared H100.", "relaxations with a learned potential, and not DFT, 2 runs (140 to 148 atoms): 1 to 2 s each on one shared H100.", "rev-vdW-DF2 relaxation of a slab in our DFT code, 8 runs (140 to 148 atoms): 224 to 1,641 s each on 16 vCPUs (AMD EPYC, Intel Xeon).", "rev-vdW-DF2 single point on a slab in our DFT code, with a search for lower electronic states, 4 runs (140 to 148 atoms): 154 to 1,328 s each on 16 vCPUs (AMD EPYC, Intel Xeon).", "a search for a fragment's poses with the learned potential PET-MAD (108 atoms): 551 s on 16 vCPUs (AMD EPYC).", "a search for a fragment's poses among spectators with the learned potential PET-MAD (148 atoms): 1,118 s on 16 vCPUs (Intel Xeon).", "r²SCAN+rVV10 single point on a slab in our DFT code, with a search for lower electronic states, 2 runs (140 to 148 atoms): 619 to 784 s each on 16 vCPUs (AMD EPYC, Intel Xeon).", "optB88-vdW single point on a slab in our DFT code, with a search for lower electronic states, 2 runs (140 to 148 atoms): 140 to 165 s each on 16 vCPUs (AMD EPYC).", "RPBE single point on a slab in our DFT code, with a search for lower electronic states, 2 runs (140 to 148 atoms): 106 to 188 s each on 16 vCPUs (AMD EPYC, Intel Xeon).", "rev-vdW-DF2 force constants of an adsorbate by finite differences in our DFT code, 2 runs (148 atoms): 883 to 892 s each on 16 vCPUs (AMD EPYC)."]}